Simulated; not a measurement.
{"formula": "ScCu2Au", "space_group": "Pmmn", "property": "electric field gradients and quadrupole couplings", "method": {"name": "r²SCAN", "program": "dft", "known_error": "These runs use's own PAW data, which differ from the ground state's."}, "notes": ["The gradients are for atoms at rest. Vzz is the tensor's principal value of largest size. A coupling is the size of eQVzz/h, for the isotope's tabulated quadrupole moment Q (Stone, IAEA, INDC(NDS)-0833, 2021).", "Spin–orbit coupling is left out, which can move the gradients at and beside Au. In our tests it moved some heavy elements' by next to nothing, and Bi's in Bi₂Se₃ by over half."], "caution": "Some of these results are doubtful; see the notes after them.", "structure": {"origin_choice": 2, "cell": {"a": 4.559, "b": 5.638, "c": 4.728}, "sites": [["Sc", "2a", 0.25, 0.25, 0.1595], ["Cu", "4e", 0.25, 0.5046, 0.6585], ["Au", "2b", 0.25, 0.75, 0.1817]], "relaxed_in": "r²SCAN", "starting_structure": "a calculated one from the Open Quantum Materials Database"}, "values": {"sites": {"Sc": {"Vzz_1e21_V_per_m2": 1.21, "asymmetry": 0.21, "isotope": "45Sc", "quadrupole_coupling_size_MHz": 6.45, "highest_NQR_line_MHz": 1.38}, "Cu": {"Vzz_1e21_V_per_m2": 1.32, "asymmetry": 0.38, "isotope": "63Cu", "quadrupole_coupling_size_MHz": 7.04, "highest_NQR_line_MHz": 3.6}, "Au": {"Vzz_1e21_V_per_m2": -12.0, "asymmetry": 0.9, "Vzz_axis": "along c", "isotope": "197Au", "quadrupole_coupling_size_MHz": 159, "highest_NQR_line_MHz": 89.5}}}, "ground_state": {"method": "r²SCAN", "program": "dft", "energy_above_hull_meV_per_atom": 65, "magnetic_order": "none"}, "notes_on_the_results": {"notes": ["By Löwdin's projections in the DFT code, Au's d orbitals hold 9.62 electrons, and dxy + dx²−y² − (dxz + dyz)/2 − dz² is −0.01, with z along the axis of Vzz. These counts move charge from anions to cations, so they compare only between sites with like neighbours, and to about 0.03 electron. A positive imbalance makes Vzz more positive, but uneven p orbitals, which aren't counted, often outweigh it.", "The gradient at Au is less sure than the known error says. Those of linear gold(I) were 11 to 38% too small, and those of square-planar gold(III) up to 1.9 mm/s off, most of all where the measured one is near zero.", "At Sc and Cu, a coarser mesh of k-points may change the gradient by up to a quarter, or by 0.04 × 10²¹ V/m² where it is small.", "Where the asymmetry is near 1, Vzz's sign and axis say little."]}, "run_times": {"this_property": ["r²SCAN single point with electric field gradients (8 atoms, 3,380 k-points): 2.4 min on 4 vCPUs (Intel Xeon).", "r²SCAN single point with electric field gradients on a coarser k-mesh as a check (8 atoms, 1,440 k-points): 1.8 min on 4 vCPUs (Intel Xeon).", "r²SCAN single point (8 atoms, 756 k-points): 52 s on 4 vCPUs (Intel Xeon).", "Together these used 20 vCPU-minutes."]}}